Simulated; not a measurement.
{"formula": "YSc3O6", "space_group": "Ia-3", "property": "vacancy", "of": {"defect": "O vacancy", "charge": 0}, "method": {"name": "r²SCAN supercell, relaxed in a fixed cell", "program": "dft", "known_error": "In 25 pure metals the vacancy's energy was 0.3 eV from the measured one on average and up to 1.1 eV off, and O's in twelve oxides 0.8 eV and up to 1.9; no alloy or metallic compound was checked, and of magnetic compounds only two oxides, whose O vacancies were 0.3 and 0.9 eV too high."}, "notes": ["It is in a supercell of 80 atoms that repeats every 10.0 Å.", "In the compound the chemical potential of O is at most its element's, and wherever it is lower, the vacancy costs less by as much.", "Only the neutral defect was calculated, though in a crystal with a gap a charged one may cost less.", "The remaining notes are on the crystal's structure and ground state.", "The gap in r²SCAN is typically 20 to 30% too narrow, by our tests."], "values": {"formation_energy_with_its_atom_put_in_its_element_eV": 6.94, "the_same_with_no_atom_moved_eV": 7.04, "element_as": "O₂ molecules", "change_of_net_moment_muB": 0.0}, "structure": {"cell": {"a": 10.032}, "sites": [["Y", "8a", 0, 0, 0], ["Sc", "24d", 0.2804, 0, 0.25], ["O", "48e", 0.1022, 0.1484, 0.6318]], "relaxed_in": "r²SCAN", "starting_structure": "an ordered model of a disordered alloy, made by putting other elements into a structure from the Materials Project or the Crystallography Open Database and relaxing it with the learned potential PET-OMat"}, "ground_state": {"method": "r²SCAN", "program": "dft", "energy_above_hull_meV_per_atom": 33, "magnetic_order": "none"}, "notes_on_the_results": {"notes": ["Relaxing moves the nearest atoms: 3 Sc by 0.05 Å outwards on average; 1 Y by under 0.01 Å.", "The crystal's gap in r²SCAN is 4.18 eV, and the vacancy leaves 2.0 electrons in it, about 3.1 eV above the valence band.", "A learned potential (PET-OMat) gave DFT its first guess, and found no other low minimum by pushing the atoms around this vacancy."]}, "run_times": {"this_property": ["The learned potential PET-OMat, relaxations of a supercell with a vacancy (79 atoms, 1 defect position): 51 s on 16 vCPUs (AMD EPYC).", "r²SCAN relaxation in a fixed cell, 2 runs (2×2×2 k-mesh): 27 s (80 atoms, 4 steps) and 57 s (79 atoms, 6 steps) on 16 vCPUs (AMD EPYC).", "r²SCAN single point, 4 runs (79 atoms): from 25 s (2×2×2 k-mesh) to 80 s (3×3×3 k-mesh) on 16 vCPUs (AMD EPYC), summing to 4.1 min.", "r²SCAN single point, 2 runs (40 atoms): 15 s (16 k-points) and 19 s (54 k-points) on 4 vCPUs (AMD EPYC).", "Together these used 1.7 vCPU-hours.", "Its runs, timed or not, include those on the perfect crystal, but not any shared ones behind its element's energy."]}}